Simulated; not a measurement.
{"material": "PtAl₂ on InGaP₂(001)", "family": "metallic compounds on III–V and II–VI semiconductors", "design": {"semiconductor": "InGaP2", "face": "(001)", "contact": "PtAl2"}, "name": "PtAl₂ on InGaP₂(001)", "semiconductor": "InGaP2", "semiconductor_face": "(001)", "contact": "PtAl2", "contact_structure": "relaxed from COD 9009032", "contact_space_group": "Fm-3m", "spin": "none, so any magnetic order is left out", "terminating_element": null, "segregated_element": null, "method": "Periodic cells of alternating semiconductor and contact, each with two interfaces and its own orientation of the contact, which takes the strain. The learned potential PET-MAD chose each cell's endings and arrangement. Our DFT code then relaxed all but the semiconductor's middle in r²SCAN (PAW, 480 eV). A barrier joins r²SCAN's Fermi level to the bulk's HSE06 band edges through the electrostatic potential in that middle, with spin–orbit coupling in the valence edge. It and the interface energy are means of the cell's two interfaces. The interface energy is against the bulk semiconductor and the strained contact, whose strain energy is the learned potential's, at the chemical potentials given, which are in the middle of any range that is left free, and against the pure element for any added atoms. That with no reservoir has each cell at the potentials that favour it least, of those that the two crystals allow with the difference between the two mixed elements held as given. A relaxation has settled once its forces are under 0.12 eV/Å and the next step promises under 0.03 eV, or once they are under 0.35 eV/Å and two steps have gained under 0.03 eV.", "check_against_measurements": {"summary": "This method failed its comparison with measurements on such contacts. Against 47 published barriers of cleanly laid contacts on III–V crystals, nearly all pure metals and two on an antimony-covered face, it was 0.30 eV off (root mean square), and 0.19 eV too low on average. The difference between two contacts on one crystal was 0.22 eV off, which is worse than the 0.17 eV of predicting none, though the difference between two semiconductors under one metal did beat that. These compounds, the ordered alloys and interface energies are unchecked. So these values are this method's, and aren't known to be a real contact's.", "properties": {}}, "notes": ["every interface is clean and at 0 K; the search lets the outer 3 to 4 Å of each crystal mix, which for a reactive metal can take up most or all of the contact, as that may be only 11 Å thick", "the search is short and can miss the lowest arrangement, and the barriers have no image lowering or band bending", "the k-mesh is shifted to leave out the zone's centre, so states at a band's very edge aren't sampled; a negative barrier means that the Fermi level lies in the band, and its size is rough", "VASP supplied the band edges' small steps from the k-mesh to the true extrema, and the spin–orbit shift", "the two mixed elements' chemical potentials differ as the energies of formation of InP and GaP do, or as nearly as the contact allows", "InGaP₂ is an ordered crystal, which stands for the alloy with equal parts"], "caution": "Some of these results are doubtful; see the notes after them.", "electron_barrier_eV": 0.97, "hole_barrier_eV": 0.76, "hse06_band_gap_eV": 1.73, "interface_energy_J_per_m2": 0.81, "interface_energy_with_no_reservoir_J_per_m2": 1.24, "values_are": "means over the cells", "cells_without_a_result": 0, "barrier_standard_error_eV": 0.08, "barrier_standard_error_is": "from the 0.14 eV by which such a contact's cells usually scatter", "chemical_potentials_against_the_elements_eV": {"In": -0.35, "Ga": -0.64, "P": -0.35, "Pt": -1.45, "Al": -0.73}, "cells": [{"contact_face": "(100)", "contact_strains_percent": [-4.2, -4.2], "area_angstrom2": 64.1, "formula": "Al32Ga16In16P36Pt20", "electron_barrier_eV": 1.05, "hole_barrier_eV": 0.68, "interface_energy_J_per_m2": 0.53, "k_mesh": [4, 4, 1], "largest_force_eV_per_angstrom": 0.048, "relaxation_settled": true, "thickest_mixed_layer_angstrom": 0.0, "contact_atoms": 52, "contact_atoms_over_3.6_angstrom_from_the_semiconductors": 36, "structure_from_the_learned_potential": {"lattice_angstrom": [[8.004, 0.0, 0.0], [0.0, 8.004, 0.0], [-2.017, -2.01, 37.8]], "species": ["Pt", "Pt", "Pt", "Pt", "Al", "Al", "Al", "Al", "Al", "Al", "Al", "Al", "Pt", "Pt", "Pt", "Pt", "P", "P", "P", "P", "In", "In", "In", "In", "P", "P", "P", "P", "Ga", "Ga", "Ga", "Ga", "P", "P", "P", "P", "In", "In", "In", "In", "P", "P", "P", "P", "Ga", "Ga", "Ga", "Ga", "P", "P", "P", "P", "In", "In", "In", "In", "P", "P", "P", "P", "Ga", "Ga", "Ga", "Ga", "P", "P", "P", "P", "In", "In", "In", "In", "P", "P", "P", "P", "Ga", "Ga", "Ga", "Ga", "P", "P", "P", "P", "Pt", "Pt", "Pt", "Pt", "Al", "Al", "Al", "Al", "Al", "Al", "Al", "Al", "Pt", "Pt", "Pt", "Pt", "Al", "Al", "Al", "Al", "Al", "Al", "Al", "Al", "Pt", "Pt", "Pt", "Pt", "Al", "Al", "Al", "Al", "Al", "Al", "Al", "Al"], "cartesian_positions_angstrom": [[2.006, 6.001, -15.76], [6.008, 1.999, -15.76], [2.006, 1.999, -15.76], [6.008, 6.001, -15.76], [2.006, 4.001, -14.205], [6.008, 4.001, -14.205], [2.006, 8.003, -14.205], [6.008, 8.003, -14.205], [8.008, 2.003, -14.189], [8.008, 6.005, -14.189], [4.006, 6.005, -14.189], [4.006, 2.003, -14.189], [8.008, 4.004, -12.696], [4.006, 4.004, -12.696], [4.006, 8.006, -12.696], [8.008, 8.006, -12.696], [2.006, 4.011, -11.475], [6.008, 4.011, -11.475], [6.008, 0.009, -11.474], [2.006, 0.009, -11.474], [2.001, 6.012, -9.901], [6.003, 2.011, -9.901], [2.0, 2.011, -9.901], [6.002, 6.012, -9.901], [-0.0, 6.008, -8.324], [4.002, 2.007, -8.324], [-0.0, 2.007, -8.324], [4.002, 6.008, -8.324], [0.003, 0.006, -7.029], [0.003, 4.008, -7.029], [4.005, 8.009, -7.029], [4.005, 4.008, -7.029], [6.006, -0.0, -5.71], [6.006, 4.002, -5.71], [2.004, 8.004, -5.71], [2.004, 4.002, -5.71], [6.003, 6.003, -4.164], [6.003, 2.001, -4.164], [2.001, 6.003, -4.164], [2.001, 2.001, -4.164], [8.004, 6.003, -2.616], [0.0, 2.001, -2.616], [4.002, 6.003, -2.616], [4.002, 2.001, -2.616], [0.0, 0.0, -1.308], [0.0, 4.002, -1.308], [4.002, 8.004, -1.308], [4.002, 4.002, -1.308], [6.003, 0.0, 0.0], [6.003, 4.002, 0.0], [2.001, 8.004, 0.0], [2.001, 4.002, 0.0], [6.003, 6.003, 1.549], [6.003, 2.001, 1.549], [2.001, 6.003, 1.549], [2.001, 2.001, 1.549], [8.004, 6.003, 3.098], [0.0, 2.001, 3.098], [4.002, 6.003, 3.098], [4.002, 2.001, 3.098], [0.0, 0.0, 4.406], [0.0, 4.002, 4.406], [4.002, 8.004, 4.406], [4.002, 4.002, 4.406], [6.003, -0.007, 5.706], [6.003, 3.996, 5.705], [2.001, 7.997, 5.706], [2.001, 3.996, 5.705], [6.002, 5.997, 7.277], [2.0, 5.997, 7.277], [6.002, 1.995, 7.276], [2.0, 1.996, 7.276], [-0.001, 5.992, 8.814], [4.001, 5.992, 8.814], [4.001, 1.99, 8.813], [8.003, 1.99, 8.814], [3.999, 3.991, 10.142], [-0.003, 3.991, 10.141], [3.999, 7.993, 10.142], [-0.003, 7.993, 10.142], [6.001, 3.986, 11.469], [1.998, 3.986, 11.469], [6.001, 7.988, 11.469], [1.998, 7.988, 11.469], [5.997, 1.985, 12.71], [5.997, 5.987, 12.71], [1.995, 5.987, 12.71], [1.995, 1.985, 12.71], [3.993, 5.99, 14.19], [7.995, 1.988, 14.19], [7.995, 5.99, 14.19], [3.993, 1.988, 14.19], [5.994, 7.989, 14.206], [1.991, 7.989, 14.206], [1.992, 3.986, 14.206], [5.994, 3.986, 14.206], [3.993, 7.99, 15.767], [3.993, 3.988, 15.767], [7.995, 3.988, 15.767], [7.995, 7.99, 15.767], [3.993, 1.988, 17.343], [3.993, 5.99, 17.343], [7.995, 1.988, 17.343], [7.995, 5.99, 17.343], [5.994, 7.991, 17.336], [5.994, 3.989, 17.336], [1.992, 7.991, 17.336], [1.992, 3.989, 17.336], [1.991, 5.99, 18.903], [1.991, 1.988, 18.903], [5.993, 5.99, 18.903], [5.993, 1.988, 18.903], [1.991, 7.992, 20.46], [1.991, 3.99, 20.46], [5.993, 7.992, 20.46], [5.993, 3.99, 20.46], [3.992, 5.992, 20.469], [3.992, 1.99, 20.469], [7.994, 5.992, 20.469], [7.994, 1.99, 20.469]]}, "structure_relaxed_in_r2scan": {"lattice_angstrom": [[8.004, 0.0, 0.0], [0.0, 8.004, 0.0], [-2.012, -2.012, 37.835]], "species": ["Pt", "Pt", "Pt", "Pt", "Al", "Al", "Al", "Al", "Al", "Al", "Al", "Al", "Pt", "Pt", "Pt", "Pt", "P", "P", "P", "P", "In", "In", "In", "In", "P", "P", "P", "P", "Ga", "Ga", "Ga", "Ga", "P", "P", "P", "P", "In", "In", "In", "In", "P", "P", "P", "P", "Ga", "Ga", "Ga", "Ga", "P", "P", "P", "P", "In", "In", "In", "In", "P", "P", "P", "P", "Ga", "Ga", "Ga", "Ga", "P", "P", "P", "P", "In", "In", "In", "In", "P", "P", "P", "P", "Ga", "Ga", "Ga", "Ga", "P", "P", "P", "P", "Pt", "Pt", "Pt", "Pt", "Al", "Al", "Al", "Al", "Al", "Al", "Al", "Al", "Pt", "Pt", "Pt", "Pt", "Al", "Al", "Al", "Al", "Al", "Al", "Al", "Al", "Pt", "Pt", "Pt", "Pt", "Al", "Al", "Al", "Al", "Al", "Al", "Al", "Al"], "cartesian_positions_angstrom": [[2.004, 6.001, -15.749], [6.006, 1.999, -15.749], [2.004, 1.999, -15.749], [6.006, 6.001, -15.749], [2.004, 4.0, -14.189], [6.006, 4.0, -14.189], [2.004, 8.002, -14.188], [6.006, 8.002, -14.188], [8.008, 2.001, -14.199], [8.008, 6.003, -14.199], [4.005, 6.003, -14.199], [4.005, 2.001, -14.199], [8.007, 4.002, -12.674], [4.005, 4.002, -12.674], [4.005, 8.004, -12.674], [8.007, 8.004, -12.674], [2.004, 4.007, -11.461], [6.006, 4.007, -11.461], [6.006, 0.005, -11.461], [2.004, 0.005, -11.461], [2.003, 6.008, -9.911], [6.005, 2.006, -9.911], [2.003, 2.006, -9.911], [6.005, 6.008, -9.911], [0.002, 6.005, -8.35], [4.004, 2.003, -8.35], [0.002, 2.003, -8.35], [4.004, 6.005, -8.35], [0.002, 0.002, -7.035], [0.002, 4.004, -7.035], [4.004, 8.006, -7.035], [4.004, 4.004, -7.035], [6.004, 0.0, -5.721], [6.004, 4.003, -5.721], [2.002, 8.005, -5.721], [2.002, 4.003, -5.721], [6.003, 6.003, -4.164], [6.003, 2.001, -4.164], [2.001, 6.003, -4.164], [2.001, 2.001, -4.164], [8.004, 6.003, -2.616], [0.0, 2.001, -2.616], [4.002, 6.003, -2.616], [4.002, 2.001, -2.616], [0.0, 0.0, -1.308], [0.0, 4.002, -1.308], [4.002, 8.004, -1.308], [4.002, 4.002, -1.308], [6.003, 0.0, 0.0], [6.003, 4.002, 0.0], [2.001, 8.004, 0.0], [2.001, 4.002, 0.0], [6.003, 6.003, 1.549], [6.003, 2.001, 1.549], [2.001, 6.003, 1.549], [2.001, 2.001, 1.549], [8.004, 6.003, 3.098], [0.0, 2.001, 3.098], [4.002, 6.003, 3.098], [4.002, 2.001, 3.098], [0.0, 0.0, 4.406], [0.0, 4.002, 4.406], [4.002, 8.004, 4.406], [4.002, 4.002, 4.406], [6.003, -0.003, 5.719], [6.003, 3.999, 5.719], [2.001, 8.001, 5.719], [2.001, 3.999, 5.719], [6.002, 5.999, 7.272], [2.0, 5.999, 7.272], [6.002, 1.997, 7.272], [2.0, 1.997, 7.272], [-0.001, 5.995, 8.826], [4.001, 5.995, 8.826], [4.001, 1.993, 8.826], [8.003, 1.993, 8.826], [4.0, 3.994, 10.14], [-0.002, 3.994, 10.14], [4.0, 7.996, 10.14], [-0.002, 7.996, 10.14], [6.001, 3.991, 11.459], [1.999, 3.991, 11.459], [6.001, 7.993, 11.459], [1.999, 7.993, 11.459], [5.997, 1.99, 12.679], [5.997, 5.992, 12.679], [1.995, 5.992, 12.679], [1.995, 1.99, 12.679], [3.995, 5.991, 14.209], [7.997, 1.989, 14.208], [7.997, 5.991, 14.208], [3.995, 1.989, 14.208], [5.995, 7.992, 14.195], [1.993, 7.992, 14.195], [1.993, 3.99, 14.195], [5.995, 3.99, 14.195], [3.994, 7.992, 15.75], [3.994, 3.99, 15.75], [7.996, 3.99, 15.75], [7.996, 7.992, 15.75], [3.994, 1.989, 17.325], [3.994, 5.991, 17.325], [7.996, 1.989, 17.325], [7.996, 5.991, 17.325], [5.995, 7.992, 17.356], [5.995, 3.99, 17.356], [1.993, 7.992, 17.356], [1.993, 3.99, 17.356], [1.993, 5.991, 18.917], [1.993, 1.989, 18.917], [5.995, 5.991, 18.917], [5.995, 1.989, 18.917], [1.993, 7.992, 20.511], [1.993, 3.99, 20.511], [5.995, 7.992, 20.511], [5.995, 3.99, 20.511], [3.994, 5.99, 20.475], [3.994, 1.988, 20.475], [7.996, 5.99, 20.475], [7.996, 1.988, 20.475]]}}, {"contact_face": "(110)", "contact_strains_percent": [1.7, -4.2], "area_angstrom2": 96.1, "formula": "Al55Ga24In24P51Pt28", "electron_barrier_eV": 1.04, "hole_barrier_eV": 0.69, "interface_energy_J_per_m2": 0.89, "rough_electron_barriers_at_the_semiconductors_upper_and_lower_faces_from_the_field_in_its_middle_eV": [0.9, 1.19], "k_mesh": [4, 2, 1], "largest_force_eV_per_angstrom": 0.076, "relaxation_settled": true, "thickest_mixed_layer_angstrom": 0.4, "contact_atoms": 83, "contact_atoms_over_3.6_angstrom_from_the_semiconductors": 57, "structure_from_the_learned_potential": {"lattice_angstrom": [[8.004, 0.0, 0.0], [0.0, 12.006, 0.0], [1.989, 4.054, 38.359]], "species": ["Al", "Al", "Al", "Al", "Pt", "Pt", "Pt", "Pt", "Al", "Al", "Al", "Al", "Pt", "Pt", "Al", "Al", "Al", "Al", "Al", "Al", "Al", "Al", "Pt", "Pt", "P", "P", "P", "P", "In", "In", "In", "In", "In", "In", "P", "P", "P", "P", "P", "P", "Ga", "Ga", "Ga", "Ga", "Ga", "Ga", "P", "P", "P", "P", "P", "P", "In", "In", "In", "In", "In", "In", "P", "P", "P", "P", "P", "P", "Ga", "Ga", "Ga", "Ga", "Ga", "Ga", "P", "P", "P", "P", "P", "P", "In", "In", "In", "In", "In", "In", "P", "P", "P", "P", "P", "P", "Ga", "Ga", "Ga", "Ga", "Ga", "Ga", "P", "P", "P", "P", "P", "P", "In", "In", "In", "In", "In", "In", "P", "P", "P", "P", "P", "P", "Ga", "Ga", "Ga", "Ga", "Ga", "Ga", "P", "P", "P", "P", "Al", "Al", "Pt", "Pt", "Al", "Al", "Al", "P", "Al", "Al", "Pt", "Pt", "Al", "Al", "Al", "Al", "Pt", "Pt", "Pt", "Pt", "Al", "Al", "Al", "Al", "Al", "Al", "Al", "Al", "Al", "Al", "Al", "Al", "Pt", "Pt", "Pt", "Pt", "Al", "Al", "Al", "Al", "Al", "Al", "Al", "Al", "Pt", "Pt", "Pt", "Pt", "Al", "Al", "Al", "Al", "Al", "Al", "Al", "Al", "Pt", "Pt", "Pt", "Pt"], "cartesian_positions_angstrom": [[6.004, 7.473, -14.819], [6.004, 4.535, -14.819], [2.003, 7.473, -14.819], [2.002, 4.535, -14.819], [8.005, 2.946, -14.705], [4.003, 2.946, -14.705], [4.003, 9.063, -14.707], [8.005, 9.062, -14.704], [6.004, 10.605, -14.671], [2.002, 10.605, -14.67], [2.001, 1.404, -14.673], [6.003, 1.404, -14.673], [5.999, 6.005, -12.823], [1.998, 6.005, -12.823], [4.004, 10.574, -12.714], [8.006, 10.575, -12.713], [4.003, 1.436, -12.714], [8.005, 1.436, -12.714], [-0.001, 4.372, -12.628], [4.001, 4.371, -12.628], [4.001, 7.642, -12.624], [-0.001, 7.642, -12.623], [6.004, 12.009, -12.262], [2.002, 12.009, -12.262], [2.003, 8.003, -11.208], [6.005, 8.003, -11.208], [6.002, 4.012, -11.21], [2.0, 4.011, -11.21], [2.001, 10.347, -10.02], [6.006, 1.671, -10.019], [6.003, 10.347, -10.02], [2.003, 1.671, -10.019], [2.0, 6.008, -9.627], [6.001, 6.008, -9.627], [8.004, 10.07, -8.414], [8.005, 1.945, -8.414], [4.003, 1.945, -8.414], [4.002, 10.07, -8.414], [-0.001, 6.008, -8.153], [4.001, 6.007, -8.152], [0.002, 0.005, -7.033], [0.002, 3.926, -7.021], [0.003, 8.091, -7.022], [4.004, 12.011, -7.033], [4.004, 3.926, -7.021], [4.005, 8.091, -7.022], [6.006, -0.0, -5.718], [6.006, 3.971, -5.714], [6.006, 8.035, -5.714], [2.004, 12.006, -5.718], [2.004, 3.971, -5.714], [2.004, 8.035, -5.715], [6.003, 10.005, -4.164], [6.003, 2.001, -4.164], [6.003, 6.003, -4.164], [2.001, 10.005, -4.164], [2.001, 2.001, -4.164], [2.001, 6.003, -4.164], [8.004, 10.005, -2.616], [0.0, 2.001, -2.616], [0.0, 6.003, -2.616], [4.002, 10.005, -2.616], [4.002, 2.001, -2.616], [4.002, 6.003, -2.616], [0.0, 0.0, -1.308], [0.0, 4.002, -1.308], [0.0, 8.004, -1.308], [4.002, 12.006, -1.308], [4.002, 4.002, -1.308], [4.002, 8.004, -1.308], [6.003, 0.0, 0.0], [6.003, 4.002, 0.0], [6.003, 8.004, 0.0], [2.001, 12.006, 0.0], [2.001, 4.002, 0.0], [2.001, 8.004, 0.0], [6.003, 10.005, 1.549], [6.003, 2.001, 1.549], [6.003, 6.003, 1.549], [2.001, 10.005, 1.549], [2.001, 2.001, 1.549], [2.001, 6.003, 1.549], [8.004, 10.005, 3.098], [0.0, 2.001, 3.098], [0.0, 6.003, 3.098], [4.002, 10.005, 3.098], [4.002, 2.001, 3.098], [4.002, 6.003, 3.098], [0.0, 0.0, 4.406], [0.0, 4.002, 4.406], [0.0, 8.004, 4.406], [4.002, 12.006, 4.406], [4.002, 4.002, 4.406], [4.002, 8.004, 4.406], [6.003, -0.014, 5.74], [6.004, 4.005, 5.652], [6.004, 8.008, 5.743], [2.001, 11.996, 5.746], [2.001, 3.98, 5.662], [2.002, 8.01, 5.742], [6.001, 2.05, 7.217], [2.0, 5.945, 7.218], [6.002, 5.953, 7.236], [1.999, 2.034, 7.26], [6.001, 10.002, 7.328], [1.998, 10.006, 7.33], [0.007, 5.856, 8.766], [3.993, 5.855, 8.766], [4.024, 2.131, 8.788], [7.977, 2.13, 8.789], [4.002, 9.999, 8.918], [7.999, 9.999, 8.918], [0.023, 7.849, 10.045], [3.984, 7.849, 10.045], [4.0, 0.128, 10.061], [7.998, 0.128, 10.062], [0.0, 4.007, 10.34], [3.992, 4.006, 10.34], [6.005, 7.455, 11.226], [1.997, 0.568, 11.248], [2.003, 7.502, 11.291], [5.997, 0.536, 11.334], [5.996, 2.492, 12.818], [1.993, 2.453, 12.817], [0.003, 4.033, 12.795], [3.984, 4.032, 12.795], [5.996, 5.595, 12.822], [1.995, 5.634, 12.84], [5.991, 8.568, 13.224], [5.992, 11.451, 13.242], [1.99, 11.46, 13.252], [1.99, 8.712, 13.27], [4.055, 10.121, 13.386], [7.928, 10.12, 13.391], [3.998, 5.43, 14.973], [7.989, 5.432, 14.973], [7.998, 2.663, 14.98], [3.988, 2.662, 14.98], [5.993, 1.093, 15.066], [1.991, 1.107, 15.13], [5.992, 6.986, 15.132], [1.992, 6.961, 15.144], [3.97, 8.506, 15.254], [0.012, 8.503, 15.255], [3.987, 11.622, 15.316], [8.0, 11.622, 15.32], [1.99, 2.51, 17.237], [1.991, 8.477, 17.277], [5.993, 2.478, 17.174], [5.992, 8.475, 17.27], [5.992, 11.612, 17.281], [5.992, 5.582, 17.241], [1.99, 11.611, 17.3], [1.99, 5.574, 17.248], [7.989, 10.043, 17.291], [7.988, 4.043, 17.197], [3.994, 10.044, 17.29], [3.998, 4.042, 17.196], [7.992, 11.531, 19.373], [7.992, 5.46, 19.368], [3.993, 11.532, 19.373], [3.992, 5.459, 19.368], [3.991, 8.573, 19.377], [3.995, 2.64, 19.363], [7.993, 8.572, 19.378], [7.988, 2.64, 19.363], [5.991, 7.011, 19.378], [5.992, 1.088, 19.357], [1.99, 7.011, 19.379], [1.99, 1.088, 19.379], [5.993, 8.477, 21.494], [5.991, 2.5, 21.5], [1.991, 8.479, 21.494], [1.989, 2.504, 21.507], [1.989, 5.601, 21.512], [1.99, 11.636, 21.497], [5.991, 5.602, 21.512], [5.992, 11.64, 21.489], [3.991, 4.051, 21.531], [3.992, 10.056, 21.447], [7.991, 4.051, 21.531], [7.991, 10.056, 21.447]]}, "structure_relaxed_in_r2scan": {"lattice_angstrom": [[8.004, 0.0, 0.0], [0.0, 12.006, 0.0], [1.993, 4.035, 38.387]], "species": ["Al", "Al", "Al", "Al", "Pt", "Pt", "Pt", "Pt", "Al", "Al", "Al", "Al", "Pt", "Pt", "Al", "Al", "Al", "Al", "Al", "Al", "Al", "Al", "Pt", "Pt", "P", "P", "P", "P", "In", "In", "In", "In", "In", "In", "P", "P", "P", "P", "P", "P", "Ga", "Ga", "Ga", "Ga", "Ga", "Ga", "P", "P", "P", "P", "P", "P", "In", "In", "In", "In", "In", "In", "P", "P", "P", "P", "P", "P", "Ga", "Ga", "Ga", "Ga", "Ga", "Ga", "P", "P", "P", "P", "P", "P", "In", "In", "In", "In", "In", "In", "P", "P", "P", "P", "P", "P", "Ga", "Ga", "Ga", "Ga", "Ga", "Ga", "P", "P", "P", "P", "P", "P", "In", "In", "In", "In", "In", "In", "P", "P", "P", "P", "P", "P", "Ga", "Ga", "Ga", "Ga", "Ga", "Ga", "P", "P", "P", "P", "Al", "Al", "Pt", "Pt", "Al", "Al", "Al", "P", "Al", "Al", "Pt", "Pt", "Al", "Al", "Al", "Al", "Pt", "Pt", "Pt", "Pt", "Al", "Al", "Al", "Al", "Al", "Al", "Al", "Al", "Al", "Al", "Al", "Al", "Pt", "Pt", "Pt", "Pt", "Al", "Al", "Al", "Al", "Al", "Al", "Al", "Al", "Pt", "Pt", "Pt", "Pt", "Al", "Al", "Al", "Al", "Al", "Al", "Al", "Al", "Pt", "Pt", "Pt", "Pt"], "cartesian_positions_angstrom": [[6.003, 7.474, -14.827], [6.004, 4.551, -14.832], [2.001, 7.474, -14.827], [2.0, 4.551, -14.832], [8.004, 2.958, -14.734], [4.002, 2.945, -14.737], [4.002, 9.069, -14.732], [8.004, 9.069, -14.728], [6.005, 10.621, -14.677], [1.999, 10.621, -14.677], [1.997, 1.397, -14.667], [6.006, 1.397, -14.667], [5.998, 6.009, -12.867], [2.005, 6.01, -12.867], [4.002, 10.534, -12.697], [8.004, 10.535, -12.699], [4.001, 1.481, -12.703], [8.003, 1.49, -12.697], [-0.0, 4.397, -12.621], [4.002, 4.387, -12.622], [4.001, 7.636, -12.61], [-0.001, 7.626, -12.616], [6.002, 12.013, -12.318], [2.001, 12.013, -12.318], [1.998, 7.948, -11.187], [6.004, 7.948, -11.187], [6.003, 4.06, -11.194], [2.002, 4.06, -11.194], [2.002, 10.323, -10.068], [6.007, 1.689, -10.066], [6.001, 10.323, -10.068], [1.997, 1.689, -10.066], [2.002, 6.002, -9.572], [6.001, 6.002, -9.572], [8.004, 10.068, -8.441], [8.004, 1.943, -8.436], [4.002, 1.942, -8.442], [4.002, 10.066, -8.44], [-0.0, 6.003, -8.118], [4.002, 6.004, -8.116], [0.0, 0.001, -7.051], [0.0, 3.907, -7.014], [0.0, 8.104, -7.017], [4.002, 12.008, -7.053], [4.002, 3.905, -7.016], [4.003, 8.103, -7.015], [6.003, -0.0, -5.725], [6.003, 3.967, -5.71], [6.004, 8.039, -5.711], [2.002, 12.006, -5.725], [2.002, 3.967, -5.71], [2.001, 8.039, -5.711], [6.003, 10.005, -4.164], [6.003, 2.001, -4.164], [6.003, 6.003, -4.164], [2.001, 10.005, -4.164], [2.001, 2.001, -4.164], [2.001, 6.003, -4.164], [8.004, 10.005, -2.616], [0.0, 2.001, -2.616], [0.0, 6.003, -2.616], [4.002, 10.005, -2.616], [4.002, 2.001, -2.616], [4.002, 6.003, -2.616], [0.0, 0.0, -1.308], [0.0, 4.002, -1.308], [0.0, 8.004, -1.308], [4.002, 12.006, -1.308], [4.002, 4.002, -1.308], [4.002, 8.004, -1.308], [6.003, 0.0, 0.0], [6.003, 4.002, 0.0], [6.003, 8.004, 0.0], [2.001, 12.006, 0.0], [2.001, 4.002, 0.0], [2.001, 8.004, 0.0], [6.003, 10.005, 1.549], [6.003, 2.001, 1.549], [6.003, 6.003, 1.549], [2.001, 10.005, 1.549], [2.001, 2.001, 1.549], [2.001, 6.003, 1.549], [8.004, 10.005, 3.098], [0.0, 2.001, 3.098], [0.0, 6.003, 3.098], [4.002, 10.005, 3.098], [4.002, 2.001, 3.098], [4.002, 6.003, 3.098], [0.0, 0.0, 4.406], [0.0, 4.002, 4.406], [0.0, 8.004, 4.406], [4.002, 12.006, 4.406], [4.002, 4.002, 4.406], [4.002, 8.004, 4.406], [6.003, -0.014, 5.742], [6.003, 4.01, 5.659], [6.003, 8.016, 5.746], [2.001, 11.995, 5.748], [2.001, 3.984, 5.667], [2.001, 8.017, 5.745], [6.002, 2.049, 7.216], [2.001, 5.951, 7.218], [6.002, 5.961, 7.237], [2.0, 2.034, 7.256], [6.002, 10.006, 7.337], [1.999, 10.006, 7.339], [0.008, 5.869, 8.76], [3.992, 5.869, 8.761], [4.022, 2.13, 8.782], [7.982, 2.13, 8.782], [4.002, 10.003, 8.929], [8.0, 10.003, 8.93], [0.019, 7.856, 10.051], [3.982, 7.856, 10.051], [3.999, 0.132, 10.061], [8.003, 0.133, 10.061], [0.006, 4.014, 10.343], [3.992, 4.014, 10.343], [6.002, 7.442, 11.228], [1.999, 0.579, 11.253], [2.0, 7.491, 11.295], [6.001, 0.57, 11.322], [5.999, 2.504, 12.839], [1.996, 2.441, 12.835], [0.008, 4.033, 12.821], [3.985, 4.032, 12.821], [5.999, 5.607, 12.847], [1.997, 5.644, 12.862], [5.997, 8.548, 13.224], [5.998, 11.491, 13.21], [1.996, 11.459, 13.258], [1.996, 8.698, 13.278], [4.075, 10.12, 13.38], [7.92, 10.12, 13.38], [4.005, 5.419, 14.966], [7.99, 5.419, 14.966], [8.003, 2.668, 14.979], [3.991, 2.667, 14.979], [5.997, 1.075, 15.052], [1.995, 1.102, 15.129], [5.997, 6.985, 15.13], [1.995, 6.96, 15.161], [3.977, 8.516, 15.253], [0.013, 8.515, 15.253], [3.981, 11.598, 15.318], [8.013, 11.597, 15.318], [1.994, 2.494, 17.219], [1.994, 8.46, 17.277], [5.996, 2.458, 17.153], [5.996, 8.465, 17.262], [5.996, 11.625, 17.276], [5.996, 5.602, 17.224], [1.994, 11.629, 17.314], [1.994, 5.586, 17.249], [7.998, 10.045, 17.298], [7.988, 4.046, 17.197], [3.994, 10.045, 17.298], [4.004, 4.046, 17.197], [7.994, 11.526, 19.379], [7.996, 5.449, 19.378], [3.998, 11.526, 19.379], [3.995, 5.448, 19.378], [3.994, 8.584, 19.384], [4.005, 2.648, 19.368], [7.997, 8.584, 19.384], [7.986, 2.649, 19.368], [5.996, 7.009, 19.374], [5.996, 1.097, 19.36], [1.994, 7.006, 19.39], [1.994, 1.104, 19.389], [5.995, 8.457, 21.514], [5.995, 2.494, 21.533], [1.993, 8.465, 21.515], [1.993, 2.503, 21.549], [1.993, 5.597, 21.54], [1.993, 11.644, 21.509], [5.995, 5.598, 21.528], [5.995, 11.651, 21.502], [3.998, 4.05, 21.539], [4.0, 10.053, 21.448], [7.993, 4.05, 21.539], [7.992, 10.053, 21.448]]}}, {"contact_face": "(110)", "contact_strains_percent": [1.7, -4.2], "area_angstrom2": 96.1, "formula": "Al56Ga24In24P53Pt29", "electron_barrier_eV": 0.82, "hole_barrier_eV": 0.91, "interface_energy_J_per_m2": 1.0, "rough_electron_barriers_at_the_semiconductors_upper_and_lower_faces_from_the_field_in_its_middle_eV": [0.99, 0.65], "k_mesh": [6, 2, 1], "largest_force_eV_per_angstrom": 0.076, "relaxation_settled": true, "thickest_mixed_layer_angstrom": 0.1, "contact_atoms": 85, "contact_atoms_over_3.6_angstrom_from_the_semiconductors": 60, "structure_from_the_learned_potential": {"lattice_angstrom": [[4.002, 4.002, 0.0], [-12.006, 12.006, 0.0], [-6.424, 2.494, 39.037]], "species": ["Al", "Al", "Pt", "Al", "Al", "Al", "Pt", "Al", "Al", "Pt", "Pt", "Al", "Al", "Al", "Al", "Al", "Pt", "Al", "Al", "Pt", "Pt", "Pt", "Al", "Al", "P", "P", "P", "P", "P", "P", "In", "In", "In", "In", "In", "In", "P", "P", "P", "P", "P", "P", "Ga", "Ga", "Ga", "Ga", "Ga", "Ga", "P", "P", "P", "P", "P", "P", "In", "In", "In", "In", "In", "In", "P", "P", "P", "P", "P", "P", "Ga", "Ga", "Ga", "Ga", "Ga", "Ga", "P", "P", "P", "P", "P", "P", "In", "In", "In", "In", "In", "In", "P", "P", "P", "P", "P", "P", "Ga", "Ga", "Ga", "Ga", "Ga", "Ga", "P", "P", "P", "P", "P", "P", "In", "In", "In", "In", "In", "In", "P", "P", "P", "P", "P", "P", "Ga", "Ga", "Ga", "Ga", "Ga", "Ga", "P", "P", "Pt", "P", "P", "P", "Al", "Al", "Al", "Pt", "Pt", "Al", "Al", "Pt", "Pt", "Al", "Al", "Al", "Al", "Al", "Pt", "Pt", "Pt", "Al", "Al", "Al", "Al", "Pt", "Al", "Al", "Al", "Al", "Al", "Al", "Al", "Al", "Al", "Al", "Pt", "Pt", "Pt", "Pt", "Al", "Al", "Al", "Al", "Al", "Al", "Al", "Al", "Pt", "Pt", "Pt", "Pt", "Al", "Al", "Al", "Al", "Al", "Al", "Al", "Al", "Pt", "Pt", "Pt", "Pt"], "cartesian_positions_angstrom": [[-1.906, 8.62, -15.372], [-0.943, 3.668, -15.438], [1.541, 3.18, -15.442], [-10.014, 12.676, -15.421], [-3.963, 6.653, -15.3], [-7.987, 14.698, -15.37], [-1.421, 6.155, -15.346], [-5.045, 11.673, -15.208], [1.085, 5.684, -15.373], [-7.551, 12.14, -15.219], [-4.405, 9.174, -15.13], [-6.963, 9.591, -15.035], [-3.046, 10.544, -13.601], [-6.366, 13.436, -13.461], [2.591, 4.276, -13.444], [-0.343, 7.1, -13.314], [-11.001, 11.833, -13.292], [0.578, 2.263, -13.355], [-2.404, 5.203, -13.288], [-4.84, 5.521, -13.176], [-1.882, 2.743, -13.242], [-8.077, 8.645, -12.961], [-4.313, 7.978, -12.846], [-7.994, 11.225, -12.819], [-2.17, 8.073, -11.668], [-5.973, 12.012, -11.5], [-6.219, 8.183, -11.48], [-1.008, 4.022, -11.406], [-9.762, 11.925, -11.329], [1.3, 3.844, -11.359], [-6.033, 6.093, -9.997], [-1.967, 2.009, -9.98], [-1.942, 6.104, -9.972], [-6.041, 13.939, -9.814], [-6.031, 10.077, -9.802], [-9.998, 13.902, -9.799], [-3.995, 6.016, -8.445], [0.035, 6.065, -8.385], [-3.97, 10.025, -8.337], [-0.032, 1.932, -8.313], [-8.028, 10.007, -8.266], [-8.018, 14.015, -8.252], [-7.973, 8.002, -6.994], [-8.017, 12.001, -6.977], [-3.986, 4.049, -7.054], [-3.977, 8.012, -7.064], [-0.026, -0.011, -6.959], [-0.012, 4.004, -7.075], [-5.991, 12.002, -5.709], [-10.018, 12.007, -5.69], [-1.982, 8.004, -5.746], [-5.96, 7.994, -5.723], [1.957, 4.001, -5.718], [-1.995, 4.016, -5.745], [-6.003, 10.005, -4.164], [-10.005, 10.005, -4.164], [-2.001, 6.003, -4.164], [-6.003, 6.003, -4.164], [-10.005, 14.007, -4.164], [-2.001, 2.001, -4.164], [-4.002, 10.005, -2.616], [-8.004, 10.005, -2.616], [0.0, 6.003, -2.616], [-4.002, 6.003, -2.616], [-8.004, 14.007, -2.616], [0.0, 2.001, -2.616], [-8.004, 8.004, -1.308], [-8.004, 12.006, -1.308], [-4.002, 4.002, -1.308], [-4.002, 8.004, -1.308], [0.0, 0.0, -1.308], [0.0, 4.002, -1.308], [-6.003, 12.006, 0.0], [-10.005, 12.006, 0.0], [-2.001, 8.004, 0.0], [-6.003, 8.004, 0.0], [2.001, 4.002, 0.0], [-2.001, 4.002, 0.0], [-6.003, 10.005, 1.549], [-10.005, 10.005, 1.549], [-2.001, 6.003, 1.549], [-6.003, 6.003, 1.549], [-10.005, 14.007, 1.549], [-2.001, 2.001, 1.549], [-4.002, 10.005, 3.098], [-8.004, 10.005, 3.098], [0.0, 6.003, 3.098], [-4.002, 6.003, 3.098], [-8.004, 14.007, 3.098], [0.0, 2.001, 3.098], [-8.004, 8.004, 4.406], [-8.004, 12.006, 4.406], [-4.002, 4.002, 4.406], [-4.002, 8.004, 4.406], [0.0, 0.0, 4.406], [0.0, 4.002, 4.406], [-5.999, 12.007, 5.792], [-9.999, 11.935, 5.718], [-2.009, 8.033, 5.679], [-6.013, 8.06, 5.758], [2.006, 3.968, 5.675], [-1.998, 3.989, 5.66], [-1.973, 6.006, 7.156], [1.994, 5.982, 7.179], [-9.977, 13.96, 7.207], [-2.03, 10.02, 7.241], [-9.968, 10.006, 7.404], [-6.035, 10.03, 7.422], [-0.006, 2.017, 8.681], [-3.961, 5.937, 8.677], [0.0, 5.982, 8.699], [-8.071, 13.978, 8.849], [-3.951, 9.956, 8.916], [-8.027, 10.064, 9.136], [3.805, 4.065, 9.977], [-3.923, 3.968, 9.99], [-0.084, 3.976, 9.997], [-3.774, 7.835, 10.045], [-7.692, 7.856, 10.327], [-7.921, 12.192, 10.504], [1.853, 4.29, 11.272], [-10.328, 11.693, 11.36], [-9.242, 9.443, 11.365], [-1.807, 7.806, 11.375], [-1.997, 4.077, 11.428], [-5.61, 7.698, 11.548], [1.159, 6.074, 12.78], [-2.192, 9.646, 12.774], [-7.216, 9.842, 12.906], [-1.468, 6.018, 12.915], [-7.331, 12.364, 13.008], [-7.701, 14.838, 13.175], [-4.937, 11.703, 13.114], [-4.722, 9.256, 13.134], [1.795, 3.274, 13.353], [-9.785, 12.888, 13.353], [-3.686, 6.975, 13.373], [-0.646, 3.761, 13.457], [-0.502, 7.136, 14.973], [-8.32, 11.281, 15.184], [-4.961, 5.681, 15.069], [-7.879, 8.768, 15.17], [-1.94, 2.583, 15.199], [-2.457, 5.098, 15.141], [-3.494, 10.214, 15.165], [-6.377, 13.259, 15.26], [0.656, 2.208, 15.363], [-10.823, 11.738, 15.373], [2.686, 4.16, 15.461], [-5.46, 8.182, 15.284], [1.065, 5.67, 17.369], [-1.892, 8.648, 17.213], [-4.865, 11.713, 17.298], [-7.878, 14.719, 17.481], [-3.916, 6.658, 17.221], [-6.892, 9.738, 17.331], [-9.861, 12.709, 17.5], [-0.926, 3.63, 17.333], [-4.384, 9.193, 17.308], [-7.365, 12.224, 17.362], [1.593, 3.179, 17.537], [-1.416, 6.143, 17.231], [-2.407, 5.15, 19.368], [-5.382, 8.164, 19.398], [-8.368, 11.204, 19.496], [0.593, 2.186, 19.634], [-3.39, 10.191, 19.418], [-6.373, 13.207, 19.498], [2.621, 4.17, 19.624], [-0.416, 7.151, 19.382], [-7.878, 8.696, 19.432], [-10.877, 11.7, 19.617], [-1.909, 2.662, 19.506], [-4.9, 5.653, 19.347], [-1.882, 8.643, 21.479], [-4.871, 11.683, 21.558], [-7.888, 14.719, 21.753], [1.09, 5.655, 21.64], [-6.876, 9.681, 21.556], [-9.882, 12.692, 21.738], [-0.923, 3.633, 21.674], [-3.9, 6.66, 21.473], [-7.372, 12.206, 21.609], [1.607, 3.183, 21.761], [-1.41, 6.126, 21.491], [-4.385, 9.162, 21.519]]}, "structure_relaxed_in_r2scan": {"lattice_angstrom": [[4.002, 4.002, 0.0], [-12.006, 12.006, 0.0], [-6.41, 2.465, 38.989]], "species": ["Al", "Al", "Pt", "Al", "Al", "Al", "Pt", "Al", "Al", "Pt", "Pt", "Al", "Al", "Al", "Al", "Al", "Pt", "Al", "Al", "Pt", "Pt", "Pt", "Al", "Al", "P", "P", "P", "P", "P", "P", "In", "In", "In", "In", "In", "In", "P", "P", "P", "P", "P", "P", "Ga", "Ga", "Ga", "Ga", "Ga", "Ga", "P", "P", "P", "P", "P", "P", "In", "In", "In", "In", "In", "In", "P", "P", "P", "P", "P", "P", "Ga", "Ga", "Ga", "Ga", "Ga", "Ga", "P", "P", "P", "P", "P", "P", "In", "In", "In", "In", "In", "In", "P", "P", "P", "P", "P", "P", "Ga", "Ga", "Ga", "Ga", "Ga", "Ga", "P", "P", "P", "P", "P", "P", "In", "In", "In", "In", "In", "In", "P", "P", "P", "P", "P", "P", "Ga", "Ga", "Ga", "Ga", "Ga", "Ga", "P", "P", "Pt", "P", "P", "P", "Al", "Al", "Al", "Pt", "Pt", "Al", "Al", "Pt", "Pt", "Al", "Al", "Al", "Al", "Al", "Pt", "Pt", "Pt", "Al", "Al", "Al", "Al", "Pt", "Al", "Al", "Al", "Al", "Al", "Al", "Al", "Al", "Al", "Al", "Pt", "Pt", "Pt", "Pt", "Al", "Al", "Al", "Al", "Al", "Al", "Al", "Al", "Pt", "Pt", "Pt", "Pt", "Al", "Al", "Al", "Al", "Al", "Al", "Al", "Al", "Pt", "Pt", "Pt", "Pt"], "cartesian_positions_angstrom": [[-1.908, 8.647, -15.348], [-0.953, 3.699, -15.446], [1.518, 3.175, -15.451], [-10.039, 12.675, -15.451], [-3.941, 6.694, -15.267], [-8.017, 14.679, -15.395], [-1.424, 6.18, -15.302], [-5.072, 11.676, -15.221], [1.075, 5.685, -15.384], [-7.575, 12.135, -15.216], [-4.4, 9.208, -15.089], [-6.967, 9.609, -15.022], [-3.017, 10.598, -13.633], [-6.389, 13.431, -13.488], [2.577, 4.271, -13.494], [-0.35, 7.165, -13.322], [-11.026, 11.813, -13.323], [0.549, 2.223, -13.424], [-2.384, 5.213, -13.247], [-4.817, 5.588, -13.146], [-1.886, 2.73, -13.257], [-8.109, 8.649, -12.962], [-4.265, 8.036, -12.841], [-8.002, 11.224, -12.823], [-2.146, 8.03, -11.659], [-6.003, 12.02, -11.493], [-6.203, 8.116, -11.5], [-1.011, 3.98, -11.375], [-9.766, 11.929, -11.342], [1.261, 3.914, -11.364], [-6.029, 6.048, -9.985], [-1.953, 1.995, -9.909], [-1.943, 6.073, -9.96], [-6.048, 13.939, -9.828], [-6.021, 10.062, -9.84], [-9.99, 13.929, -9.833], [-3.992, 5.995, -8.435], [0.028, 6.066, -8.366], [-3.977, 10.005, -8.344], [0.001, 1.934, -8.299], [-8.021, 9.992, -8.293], [-8.021, 14.022, -8.266], [-7.978, 7.996, -7.007], [-8.012, 11.993, -7.001], [-3.992, 4.043, -7.04], [-3.984, 7.993, -7.066], [-0.009, -0.017, -6.958], [-0.004, 4.008, -7.065], [-5.995, 12.002, -5.715], [-10.005, 12.005, -5.692], [-1.993, 8.003, -5.737], [-5.97, 7.993, -5.724], [1.97, 4.003, -5.712], [-1.994, 4.015, -5.737], [-6.003, 10.005, -4.164], [-10.005, 10.005, -4.164], [-2.001, 6.003, -4.164], [-6.003, 6.003, -4.164], [-10.005, 14.007, -4.164], [-2.001, 2.001, -4.164], [-4.002, 10.005, -2.616], [-8.004, 10.005, -2.616], [0.0, 6.003, -2.616], [-4.002, 6.003, -2.616], [-8.004, 14.007, -2.616], [0.0, 2.001, -2.616], [-8.004, 8.004, -1.308], [-8.004, 12.006, -1.308], [-4.002, 4.002, -1.308], [-4.002, 8.004, -1.308], [0.0, 0.0, -1.308], [0.0, 4.002, -1.308], [-6.003, 12.006, 0.0], [-10.005, 12.006, 0.0], [-2.001, 8.004, 0.0], [-6.003, 8.004, 0.0], [2.001, 4.002, 0.0], [-2.001, 4.002, 0.0], [-6.003, 10.005, 1.549], [-10.005, 10.005, 1.549], [-2.001, 6.003, 1.549], [-6.003, 6.003, 1.549], [-10.005, 14.007, 1.549], [-2.001, 2.001, 1.549], [-4.002, 10.005, 3.098], [-8.004, 10.005, 3.098], [0.0, 6.003, 3.098], [-4.002, 6.003, 3.098], [-8.004, 14.007, 3.098], [0.0, 2.001, 3.098], [-8.004, 8.004, 4.406], [-8.004, 12.006, 4.406], [-4.002, 4.002, 4.406], [-4.002, 8.004, 4.406], [0.0, 0.0, 4.406], [0.0, 4.002, 4.406], [-5.998, 12.023, 5.77], [-10.006, 11.937, 5.718], [-2.01, 8.037, 5.683], [-6.01, 8.05, 5.747], [2.005, 3.967, 5.683], [-2.0, 3.983, 5.669], [-1.975, 6.006, 7.16], [1.996, 5.976, 7.199], [-9.977, 13.954, 7.217], [-2.044, 10.023, 7.256], [-9.976, 10.004, 7.408], [-6.012, 10.037, 7.375], [-0.0, 2.001, 8.703], [-3.967, 5.933, 8.681], [-0.01, 5.976, 8.715], [-8.078, 13.969, 8.872], [-3.971, 9.976, 8.926], [-7.985, 10.083, 9.055], [3.799, 4.047, 10.005], [-3.935, 3.967, 10.005], [-0.103, 3.965, 10.009], [-3.8, 7.84, 10.04], [-7.69, 7.928, 10.296], [-7.902, 12.132, 10.511], [1.829, 4.311, 11.278], [-10.356, 11.673, 11.409], [-9.225, 9.458, 11.449], [-1.845, 7.821, 11.368], [-2.004, 4.052, 11.432], [-5.632, 7.679, 11.552], [1.149, 6.085, 12.787], [-2.222, 9.636, 12.786], [-7.246, 9.91, 12.93], [-1.48, 6.01, 12.933], [-7.303, 12.402, 13.025], [-7.715, 14.857, 13.232], [-4.921, 11.708, 13.154], [-4.76, 9.27, 13.171], [1.796, 3.295, 13.393], [-9.752, 12.906, 13.372], [-3.735, 6.952, 13.306], [-0.648, 3.765, 13.47], [-0.485, 7.115, 14.979], [-8.304, 11.314, 15.199], [-4.949, 5.67, 15.032], [-7.826, 8.79, 15.15], [-1.933, 2.578, 15.197], [-2.464, 5.089, 15.158], [-3.471, 10.232, 15.167], [-6.327, 13.295, 15.263], [0.647, 2.223, 15.389], [-10.81, 11.774, 15.385], [2.706, 4.159, 15.501], [-5.43, 8.144, 15.305], [1.05, 5.679, 17.337], [-1.879, 8.637, 17.176], [-4.829, 11.721, 17.28], [-7.86, 14.735, 17.491], [-3.908, 6.643, 17.212], [-6.865, 9.754, 17.349], [-9.828, 12.727, 17.508], [-0.93, 3.633, 17.329], [-4.368, 9.184, 17.287], [-7.322, 12.25, 17.354], [1.592, 3.202, 17.561], [-1.424, 6.134, 17.213], [-2.447, 5.13, 19.324], [-5.385, 8.157, 19.373], [-8.343, 11.214, 19.488], [0.581, 2.175, 19.631], [-3.398, 10.211, 19.394], [-6.343, 13.226, 19.509], [2.666, 4.161, 19.648], [-0.434, 7.163, 19.338], [-7.871, 8.715, 19.422], [-10.843, 11.714, 19.613], [-1.934, 2.637, 19.488], [-4.926, 5.655, 19.32], [-1.904, 8.616, 21.436], [-4.861, 11.692, 21.552], [-7.875, 14.734, 21.759], [1.074, 5.631, 21.628], [-6.883, 9.696, 21.549], [-9.861, 12.694, 21.738], [-0.911, 3.599, 21.658], [-3.913, 6.658, 21.438], [-7.359, 12.223, 21.607], [1.61, 3.172, 21.738], [-1.415, 6.088, 21.428], [-4.398, 9.167, 21.487]]}}], "notes_on_the_results": {"notes": ["in cells 1 and 3 the two interfaces together are rich in the semiconductor's anions, as the search could choose among a face's endings and add atoms; a real contact with fewer to draw on could have another barrier", "the search could add or remove atoms at the chemical potentials given, as if from a reservoir, and the interface energy includes what that gained; had the two crystals been their only source, with pure elements left over or the alloy's proportions shifted, the same cells would give 1.24 J/m², or less if those elements reacted in turn", "along (001) this ordered alloy is a stack of pure planes, and the search tried only three of each face's four endings, so which parent compound's layer meets the contact, and a surplus of up to a plane, may come from that limit or from only a slight preference"]}, "run_times": ["structure search with the learned potential PET-MAD, 4 runs (120 to 186 atoms): 515 to 1,079 s each on 16 vCPUs (AMD EPYC, Intel Xeon).", "r²SCAN relaxation in our DFT code, 3 runs (120 to 186 atoms): 62 to 175 s each on 16 vCPUs (AMD EPYC).", "r²SCAN single point in our DFT code (120 atoms): 257 s on 16 vCPUs (AMD EPYC).", "r²SCAN single point in our DFT code, 2 runs (182 to 186 atoms): 153 to 211 s each on 16 vCPUs (AMD EPYC)."]}